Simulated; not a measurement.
{"formula": "PbVO3Cl", "space_group": "Pnma", "property": "the gap in a hybrid made for molecules, with unscreened exchange at long range", "method": {"name": "a long-range corrected hybrid, starting from the crystal as relaxed in r²SCAN+rVV10", "program": "dft", "settings": {"hybrid": "LC-wPBE"}, "run_in": "LC-ωPBE", "as_run": ["The DFT code calculated the crystal as relaxed in r²SCAN+rVV10, with no atom moved, in LC-ωPBE, which has no exact exchange at short range and 100% at long range, on PBE."], "in_general": "CAM-B3LYP (Yanai et al., 2004) and LC-ωPBE (Vydrov and Scuseria, 2006) lack a crystal's screening. Spin–orbit coupling and zero-point motion are left out. Allowing for those, in our tests CAM-B3LYP's gaps were 1 to 3 eV too wide in semiconductors and main-group oxides, and LC-ωPBE's 4 to 5, reaching 5 and 7 with partly filled d shells. CAM-B3LYP was within about 1 eV in alkali halides and alkaline-earth fluorides. The DFT code gives the levels and the moments. Our own scripts find the band edges, taking levels between the k-mesh's points from a like hybrid of shorter range.", "caveats": ["Spin–orbit coupling, which is left out, may narrow this gap. In our tests on 186 insulators with lead, pooled over methods from PBE and r²SCAN to hybrids and G₀W₀, it took 0.3 eV off the gap in the median, and up to 1.4."]}, "notes": ["The DFT code calculated the crystal as relaxed in r²SCAN+rVV10, with no atom moved, in LC-ωPBE, which has no exact exchange at short range and 100% at long range, on PBE."], "structure": {"cell": {"a": 10.026, "b": 5.247, "c": 7.093}, "sites": [["Pb", "4c", 0.1743, 0.25, 0.1051], ["V", "4c", 0.0287, 0.25, 0.5684], ["O", "4c", 0.1404, 0.25, 0.7313], ["O", "8d", 0.0894, 0.0061, 0.3875], ["Cl", "4c", 0.3951, 0.25, 0.4461]], "relaxed_in": "r²SCAN+rVV10", "starting_structure": "a measured one from the Crystallography Open Database"}, "values": {"band_gap_by_LC-ωPBE_in_eV": 8.26}, "notes_on_the_results": {"notes": ["Band gap (LC-ωPBE): 8.26 eV, indirect, from Γ to the zone-boundary point k = (0.5, 0, 0.5). The least direct gap is 8.45 eV, at Γ. Spin–orbit coupling, which is left out, may narrow this gap. In our tests on 186 insulators with lead, pooled over methods from PBE and r²SCAN to hybrids and G₀W₀, it took 0.3 eV off the gap in the median, and up to 1.4. r²SCAN+rVV10's own gap is 2.29 eV, and its least direct gap is 2.39 eV. Here k is in the reciprocal axes of the conventional cell."]}, "run_times": {"this_calculation": ["LC-ωPBE single point (24 atoms, 32 k-points): 98 s on 16 vCPUs (AMD EPYC).", "The DFT code, double-range-separated hybrid single point with band energies (24 atoms, 32 k-points, bands at 1 k-point): 1.9 min on 16 vCPUs (AMD EPYC).", "Together these used 57 vCPU-minutes."]}}